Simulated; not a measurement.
{"formula": "La3Te2S", "space_group": "P-3m1", "property": "relaxed structure and formation energy", "method": {"name": "r²SCAN+rVV10", "program": "dft", "known_error": "On compounds with a large volume per atom in our tests, it missed measured formation enthalpies by 0.06 eV per atom and volumes by 1.7% on average. Its competing phases and elements may have used one too. Put on one zero, their energies agreed within 0.13 meV per atom in nine of ten, but about one magnetic run in fifty ended in another state."}, "notes": ["A learned potential took the relaxation's first steps, and DFT finished it. No distortion of lower symmetry was looked for, except any that an order of spins or orbitals brings, so the crystal may be unstable against one.", "The values with spin–orbit coupling rest on a further run, with no atom moved. All the others leave it out.", "The hull is built from a list of measured and predicted phases of these elements, in the same method. Most of those were relaxed by a learned potential and then loosely by DFT, which in a few left the potential's cell as it was.", "The states at the Fermi level are averaged over about 0.1 eV.", "A label such as La1 counts that element's sites, in the structure's order.", "The formation energy is relative to double hcp La, trigonal Te and orthorhombic S₈.", "Our list of phases has no other structure of this formula, so none was compared."], "values": {"formation_energy_eV_per_atom": -2.028, "energy_above_hull_meV_per_atom": 22, "cohesive_energy_eV_per_atom": 5.49, "band_gap_eV": 0.0, "states_at_fermi_level_per_eV_per_atom": 0.66, "unenhanced_sommerfeld_coefficient_mJ_per_K2_per_mol_of_atoms": 1.55, "density_g_per_cm3": 6.34, "volume_Å3_per_atom": 30.71, "magnetic_order": "none", "formation_energy_with_spin_orbit_eV_per_atom": -2.024, "band_gap_with_spin_orbit_eV": 0.0, "states_at_fermi_level_with_spin_orbit_per_eV_per_atom": 0.66, "dimensions_of_bonding": 3, "is_polar": false, "nearest_neighbours_Å": {"La–S": 2.96, "La–Te": 3.21}, "neighbours": {"La1": "6 Te at 3.21 Å [LaTe₆ octahedron, angles 86 to 94°]", "La2": "3 S at 2.96 Å, 3 Te at 3.24 Å and 3 La at 3.99 Å [LaS₃Te₃ octahedron, angles 85 to 95°]", "Te": "6 La (3 at 3.21 and 3 at 3.24 Å)", "S": "6 La at 2.96 Å"}, "lowest_mixture_of_other_formulas": [{"formula": "LaTe", "space_group": "Fm-3m", "share_of_atoms": 0.667, "formation_energy_eV_per_atom": -1.842, "structure_is_from": "the Materials Project"}, {"formula": "LaS", "space_group": "Fm-3m", "share_of_atoms": 0.333, "formation_energy_eV_per_atom": -2.466, "structure_is_from": "the Materials Project"}], "energy_above_that_mixture_meV_per_atom": 22}, "structure": {"cell": {"a": 4.377, "c": 11.103}, "sites": [["La", "1a", 0, 0, 0], ["La", "2d", "1/3", "2/3", 0.3611], ["Te", "2d", "1/3", "2/3", 0.821], ["S", "1b", 0, 0, 0.5]], "relaxed_in": "r²SCAN+rVV10", "before_relaxation": {"source": "a calculated one from the Open Quantum Materials Database", "space_group": "P-3m1", "cell": {"a": 4.394, "c": 11.1}, "sites": [["La", "1a", 0, 0, 0], ["La", "2d", "1/3", "2/3", 0.3618], ["Te", "2d", "1/3", "2/3", 0.8208], ["S", "1b", 0, 0, 0.5]]}}, "notes_on_the_results": {"notes": ["Through its 6 Te, La1 shares edges with 12 La, and corners with 6 La (La–Te–La 180°). Through its 3 Te and 3 S, La2 shares edges with 12 La, and corners with 6 La (La–S/Te–La 180°).", "The relaxed crystal is itself among the listed phases, one from OQMD.", "No lower state came from starting with parallel or opposed spins."]}, "run_times": {"relaxation_and_ground_state": ["The learned potential PET-MAD, first guess at the structure, which DFT may not use (6 atoms): 8 s on 4 vCPUs (AMD EPYC).", "r²SCAN+rVV10 single point, 10 runs: from 5 s (6 atoms, 54 k-points, spin-polarised) to 66 s (12 atoms, 128 k-points, spin-polarised, light settings) on 4 vCPUs, summing to 3.4 min.", "r²SCAN+rVV10 relaxation (6 atoms, 243 k-points, 4 steps): 15 s on 4 vCPUs (Intel Xeon 6975P-C).", "r²SCAN+rVV10 single point with band energies (6 atoms, 243 k-points, bands at 139 k-points): 71 s on 4 vCPUs (AMD EPYC 7R43).", "r²SCAN+rVV10 single point with density of states (6 atoms, 144 k-points, 1,152-point k-mesh for the density of states): 4 s on 16 vCPUs (Intel Xeon 6975P-C).", "r²SCAN+rVV10+SOC single point with density of states (6 atoms, 144 k-points, 1,152-point k-mesh for the density of states): 10 s on 16 vCPUs (Intel Xeon 6975P-C).", "Together these used 23 vCPU-minutes."]}}